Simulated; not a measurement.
{"series": "The residual resistivity of Cu3Al (space group Pmmn) with defects, about 6 for each 100 of all the crystal's sites", "what_changes": "the defect", "about": "These values are gathered from the members' own records, and the series may have further members that aren't given here. A pair of members is compared in the methods that have both. The methods disagree on it if two put it in opposite orders, each by more than any stated margin, and it's otherwise too close to tell if one is within that margin. Signs are counted likewise. A percentage is null where the mean size is within the margin. Agreement between methods doesn't show that they're right.", "quantities": [{"quantity": "the residual resistivity, in µΩ·cm", "methods_and_checks": ["The Kubo–Greenwood formula on plane-wave DFT in VASP, with our own extrapolation from an added scattering rate η to none, in three random supercells of about 200 sites, with their atoms at rest after relaxations by a learned potential and then PBEsol. The cells' scatter leaves a value unsure by several per cent or more, in all the methods alike, so close members' order is unsure. We didn't calculate whether a crystal would hold so much disorder. We compared about 680 of our results with about 3 defects for each 100 sites, in PBEsol, with the dilute limit by another method and program, which they needn't match exactly. In hosts with ample carriers, about 530 defects with no spin gave a median of 0.99 times that limit, with four fifths between 0.78 and 1.22 times, and all between 0.3 and 2.5. Another 70 weak scatterers, whose limit is under 5 µΩ·cm, gave 0.8 to 2.3 times, and 34 that were run with spin 0.2 to 1.9. In semimetals and other hosts with few carriers, 46 gave 0.1 to 3.3 times. That leaves out the cases that we call unresolved and ten whose guests lay in another place, and no larger amount was compared. The functionals share these errors, so their spread is no bound on them. This method narrowly passed its lab check on crystals. r²SCAN (or PBEsol, for three with moments) was off by a factor of 1.32 on average, where our limit for passing is 1.35, against the measured residual resistivities of 21 crystals with 2 to 26% of vacancies or solutes. It gave 0.6 to 1.3 times the measured value, but 3.5 times for one nitride whose perfect crystal is unstable. It put in the right order all ten pairs that differ only in amount, and whose measured values differ by over 20%. None had interstitials or exchanged atoms, and none was of NiAl, TiN, Ru, Mo, Rh or Ir."], "members": [{"member": "Al on sites of Cu", "r²SCAN": 11.2, "PBEsol": 10.3, "LDA": 9.9}, {"member": "Cu on sites of Al", "r²SCAN": 7.5, "PBEsol": 7.3, "LDA": 7.2}, {"member": "vacancies on sites of Al", "note": "These vacancies began as plain ones. In our other runs a lone one on some or all of those sites is only metastable, as it's lower once an atom of the other element has moved into it. We didn't calculate that form's resistivity.", "r²SCAN": 21.2, "PBEsol": 19.6, "LDA": 19.4}, {"member": "vacancies on sites of Cu", "note": "A cell changed its shape by 4%, which a film's surroundings might not allow.", "r²SCAN": 15.7, "PBEsol": 15.2, "LDA": 15.0}], "agreement": {"margin": 2.0, "all methods": {"on_each_member's_sign": {"agree": 4, "disagree": 0}, "on_each_pair's_order": {"agree": 6, "disagree": 0}}, "PBEsol against r²SCAN": {"on_each_member's_sign": {"agree": 4, "disagree": 0}, "on_each_pair's_order": {"agree": 6, "disagree": 0}, "mean_difference": -0.8, "mean_absolute_difference_as_percent_of_the_mean_size": 5.8, "mean_absolute_difference_in_changes_between_members_as_percent_of_their_mean_size": 10.1}, "LDA against r²SCAN": {"on_each_member's_sign": {"agree": 4, "disagree": 0}, "on_each_pair's_order": {"agree": 6, "disagree": 0}, "mean_difference": -1.02, "mean_absolute_difference_as_percent_of_the_mean_size": 7.4, "mean_absolute_difference_in_changes_between_members_as_percent_of_their_mean_size": 11.2}}}]}